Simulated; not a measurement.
{"formula": "Li4CuNpO6", "space_group": "C2", "property": "effective masses", "method": {"name": "r²SCAN without spin–orbit coupling or phonons, as the bare bands' conductivity masses, averaged over each edge's carriers at 300 K", "program": "The DFT code and BoltzTraP2 26.3.1"}, "notes": ["A carrier's mass is the harmonic mean over directions.", "The distance to the next band is the least at one k-point, among the states within 0.1 eV of the edge.", "The moments are held in their order, which a real crystal may have lost at 300 K. Another order, even of nearly the same energy, can halve or double a heavy mass.", "Values are capped at 50 mₑ. A heavier mass is only rough, and the interpolation's noise can make it far too light.", "In reality an actinide's 5f bands are much changed by spin–orbit coupling and by correlation, which are left out, so the figures for any edge that is made of them are only a rough guide.", "The remaining notes are on the crystal's structure and ground state.", "A partly filled 5f shell has several states in r²SCAN, and a calculation can end in one that is up to 0.1 eV per atom above the lowest, with another gap and another ranking of the magnetic orders.", "The ground state's moments on neptunium are the spins alone, without the orbital moments that spin–orbit coupling brings. The real moments on neptunium, and their order, may be quite different, or they may vanish.", "r²SCAN puts the filled 5f levels of neptunium too high and the empty ones too low, so the real gap may be much wider than r²SCAN's, as it was by 1.5 to 2 eV in our tests of three dioxides.", "r²SCAN can choose the wrong magnetic order, or give one to a crystal that really has none."], "caution": "Some of these results are doubtful; see the notes after them.", "values": {"electron_mass_mₑ": 11, "electron_masses_by_direction_mₑ": {"along a": 3.9, "along b": 39, "normal to the ab plane": "over 50"}, "electron_density_of_states_mass_mₑ": 10, "effective_density_of_conduction_states_at_300_K_per_cm3": 8.3e+20, "distance_to_the_next_conduction_band_of_its_spin_eV": 0.85, "hole_mass_mₑ": 13, "hole_masses_by_direction_mₑ": {"along b": 6.2, "at 5° from the normal to the bc plane": 20, "at 5° from c": 46}, "hole_density_of_states_mass_mₑ": 8.9, "effective_density_of_valence_states_at_300_K_per_cm3": 6.6e+20, "distance_to_the_next_valence_band_of_its_spin_eV": 0.26}, "structure": {"cell": {"a": 5.121, "b": 9.269, "c": 5.107, "beta": 106.14}, "sites": [["Li", "2a", 0, 0, 0], ["Li", "2a", 0, 0.3004, 0], ["Li", "2a", 0, 0.6859, 0], ["Li", "2b", 0, 0.1691, 0.5], ["Cu", "2b", 0, 0.8262, 0.5], ["Np", "2b", 0, 0.5003, 0.5], ["O", "4c", 0.2411, 0.4983, 0.258], ["O", "4c", 0.2451, 0.8358, 0.2672], ["O", "4c", 0.2549, 0.158, 0.2543]], "relaxed_in": "r²SCAN", "starting_structure": "a calculated one from the Open Quantum Materials Database"}, "ground_state": {"method": "r²SCAN", "program": "dft", "energy_above_hull_meV_per_atom": 50, "magnetic_order": "antiferromagnetic"}, "notes_on_the_results": {"notes": ["Electrons: 3.86 mₑ along a, 39.1 along b and 1100 normal to the ab plane, with a harmonic mean of 10.5. Their density-of-states mass, with all bands and valleys, is 10.3 mₑ. At the edge's own wavevector, the next band of its spin lies 1.09 eV higher. Among the states within 0.1 eV of the edge, that vertical distance falls to about 0.85 eV.", "The gap of these bands, 0.88 eV, is well under HSE06's, 2.99, so their edges may be other states than the real ones, or have other shapes.", "The magnetic cell is twice as large as the crystal's primitive cell. That folds the bands, so the next band can be the same one, brought from another wavevector."], "on_the_method": {"known_error": "We have no test on magnets or on bands as narrow as its electrons' and holes', whose masses depend strongly on the functional, and whose real carriers often hop as small polarons."}}, "run_times": {"this_property": ["r²SCAN single point with band energies, 4 runs (24 atoms, 160 k-points, spin-polarised): from 1.8 min (bands at 78 k-points) to 3.4 min (bands at 320 k-points) on 16 vCPUs (Intel Xeon), summing to 11 min.", "BoltzTraP2, band interpolation and Boltzmann transport (24 atoms, 6 bands, 180 irreducible k-points): 4 s on 4 vCPUs (AMD EPYC).", "Together these used 2.8 vCPU-hours."]}}